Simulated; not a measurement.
{"material": "amorphous Y₀.₅Zr₀.₅O₁.₂₇N₀.₃₂ on 4H-SiC", "family": "amorphous insulators on GaN and silicon carbide", "design": {"channel": "4H-SiC", "host": "Y", "guest": "Zr", "share": 0.5, "nitrogen": 0.2}, "what": "one periodic stack of amorphous Y₀.₅Zr₀.₅O₁.₂₇N₀.₃₂ and 4H-SiC(0001), with two interfaces", "formula": "Y18Zr18C120H24N14O54Si120", "method": "Quenched from the melt with the learned potential PET-MAD, and partly relaxed in r²SCAN with the channel's inner planes held. The barriers use this stack's line-up, HSE06 edges for the channel, and dielectric-dependent PBE0 edges for the vibrating glass. The channel is two mirrored halves, whose backs are capped with hydrogen and face each other across a gap.", "check_against_measurements": {"summary": "Barriers for holes were compared with 18 photoemission values from three groups, mostly of simple oxides on GaN. A change of insulator within one group's values was 0.63 eV off, against 1.03 eV for predicting no change, but among the metal oxides alone it was hardly better than predicting no change. Barriers for electrons failed the same check (1.6 eV off, no better than no change), and oxynitrides, the interface's own dipole and the other properties are unchecked.", "properties": {"barrier for holes": {"bar": "missed, with an error in a change of 0.63 eV, where 0.5 was allowed and predicting no change gives 1.03", "least_change_taken_as_resolved": "0.65 eV"}}, "failed": {"barrier for electrons": "an error in a change of 1.63 eV, against a bar of 0.50 and 1.60 for predicting no change"}}, "known_limit": "Against 12 measured cases on GaN and SiC, ten of this method's conduction edges were within about 0.8 eV, as often high as low. MgO's was about 3 eV too low, and that of an oxide of Al and Ti 1.5 eV too high. So a change in the barrier for electrons between insulators was no better than predicting none.", "caveats": ["By our own rule, a cell is partly crystallised if its cations' strongest Bragg peak is over half a perfect crystal's. Glassy ones have 0.15 to 0.4 of it, and some lie between.", "The hybrid's gaps of these glasses can miss those of real films by about 2 eV either way. Silica's is 9.9 eV against a measured 8.9 (Afanas'ev and Stesmans, 2000), and MgO's barriers on GaN are 2.3 eV for holes and 0.1 for electrons, against a measured 1.2 and 2.8 (Supardan and colleagues, 2019)."], "quench_ps": 13.8, "partly_crystallised": false, "strongest_bragg_peak_of_the_cations": 0.345, "barriers_ev": {"electrons": -0.468, "holes": 1.833}, "r2scan_gap_at_one_k_point_ev": 1.868, "largest_force_left_ev_angstrom": 0.078, "structure_from_learned_potential": {"lattice_angstrom": [[9.228, 5.328, 0.0], [-9.228, 5.328, 0.0], [0.0, 0.0, 44.714]], "sites_fractional": [["Si", 0.0002, 0.5027, 0.6131], ["Si", 0.1633, 0.8335, 0.6131], ["Si", 0.0072, 0.0063, 0.6119], ["Si", 0.1661, 0.3343, 0.6148], ["Si", 0.3399, 0.664, 0.6118], ["Si", 0.3367, 0.1671, 0.6126], ["Si", 0.4994, 0.4973, 0.6139], ["Si", 0.6704, 0.8399, 0.6149], ["Si", 0.4947, 0.9966, 0.6129], ["Si", 0.6686, 0.3394, 0.6137], ["Si", 0.8339, 0.676, 0.6128], ["Si", 0.8335, 0.1724, 0.6134], ["C", 0.1699, 0.6673, 0.5997], ["C", 0.331, 0.9985, 0.5986], ["C", 0.1715, 0.1718, 0.599], ["C", 0.334, 0.4967, 0.5987], ["C", 0.5035, 0.8351, 0.599], ["C", 0.5026, 0.3351, 0.5987], ["C", 0.664, 0.6695, 0.6001], ["C", 0.8359, 0.0048, 0.5997], ["C", 0.6641, 0.1681, 0.6001], ["C", 0.8349, 0.506, 0.5996], ["C", 0.0005, 0.8366, 0.598], ["C", 0.0003, 0.336, 0.5992], ["Si", 0.1671, 0.6665, 0.5569], ["Si", 0.3327, 0.9996, 0.5566], ["Si", 0.1677, 0.168, 0.5568], ["Si", 0.3333, 0.4988, 0.5567], ["Si", 0.5011, 0.8336, 0.5567], ["Si", 0.5005, 0.3338, 0.5567], ["Si", 0.6657, 0.6673, 0.5572], ["Si", 0.8334, 0.0007, 0.557], ["Si", 0.6659, 0.167, 0.5571], ["Si", 0.8335, 0.501, 0.5569], ["Si", 0.0002, 0.8338, 0.5563], ["Si", 0.0002, 0.3338, 0.5569], ["C", 0.1667, 0.5, 0.5426], ["C", 0.3333, 0.8333, 0.5426], ["C", 0.1667, 1.0, 0.5426], ["C", 0.3333, 0.3333, 0.5426], ["C", 0.5, 0.6667, 0.5426], ["C", 0.5, 0.1667, 0.5426], ["C", 0.6667, 0.5, 0.5426], ["C", 0.8333, 0.8333, 0.5426], ["C", 0.6667, 1.0, 0.5426], ["C", 0.8333, 0.3333, 0.5426], ["C", 0.0, 0.6667, 0.5426], ["C", 0.0, 0.1667, 0.5426], ["Si", 0.1667, 0.5, 0.5003], ["Si", 0.3333, 0.8333, 0.5003], ["Si", 0.1667, 1.0, 0.5003], ["Si", 0.3333, 0.3333, 0.5003], ["Si", 0.5, 0.6667, 0.5003], ["Si", 0.5, 0.1667, 0.5003], ["Si", 0.6667, 0.5, 0.5003], ["Si", 0.8333, 0.8333, 0.5003], ["Si", 0.6667, 1.0, 0.5003], ["Si", 0.8333, 0.3333, 0.5003], ["Si", 0.0, 0.6667, 0.5003], ["Si", 0.0, 0.1667, 0.5003], ["C", 0.1667, 0.6667, 0.4862], ["C", 0.3333, 0.0, 0.4862], ["C", 0.1667, 0.1667, 0.4862], ["C", 0.3333, 0.5, 0.4862], ["C", 0.5, 0.8333, 0.4862], ["C", 0.5, 0.3333, 0.4862], ["C", 0.6667, 0.6667, 0.4862], ["C", 0.8333, 0.0, 0.4862], ["C", 0.6667, 0.1667, 0.4862], ["C", 0.8333, 0.5, 0.4862], ["C", 0.0, 0.8333, 0.4862], ["C", 0.0, 0.3333, 0.4862], ["Si", 0.1667, 0.6667, 0.4439], ["Si", 0.3333, 0.0, 0.4439], ["Si", 0.1667, 0.1667, 0.4439], ["Si", 0.3333, 0.5, 0.4439], ["Si", 0.5, 0.8333, 0.4439], ["Si", 0.5, 0.3333, 0.4439], ["Si", 0.6667, 0.6667, 0.4439], ["Si", 0.8333, 0.0, 0.4439], ["Si", 0.6667, 0.1667, 0.4439], ["Si", 0.8333, 0.5, 0.4439], ["Si", 0.0, 0.8333, 0.4439], ["Si", 0.0, 0.3333, 0.4439], ["C", 1.0, 0.5, 0.43], ["C", 0.1667, 0.8333, 0.43], ["C", 0.0, 0.0, 0.43], ["C", 0.1667, 0.3333, 0.43], ["C", 0.3333, 0.6667, 0.43], ["C", 0.3333, 0.1667, 0.43], ["C", 0.5, 0.5, 0.43], ["C", 0.6667, 0.8333, 0.43], ["C", 0.5, 1.0, 0.43], ["C", 0.6667, 0.3333, 0.43], ["C", 0.8333, 0.6667, 0.43], ["C", 0.8333, 0.1667, 0.43], ["Si", 1.0, 0.5, 0.3876], ["Si", 0.1667, 0.8333, 0.3876], ["Si", 0.0, 0.0, 0.3876], ["Si", 0.1667, 0.3333, 0.3876], ["Si", 0.3333, 0.6667, 0.3876], ["Si", 0.3333, 0.1667, 0.3876], ["Si", 0.5, 0.5, 0.3876], ["Si", 0.6667, 0.8333, 0.3876], ["Si", 0.5, 1.0, 0.3876], ["Si", 0.6667, 0.3333, 0.3876], ["Si", 0.8333, 0.6667, 0.3876], ["Si", 0.8333, 0.1667, 0.3876], ["C", 0.1667, 0.6667, 0.3735], ["C", 0.3333, 0.0, 0.3735], ["C", 0.1667, 0.1667, 0.3735], ["C", 0.3333, 0.5, 0.3735], ["C", 0.5, 0.8333, 0.3735], ["C", 0.5, 0.3333, 0.3735], ["C", 0.6667, 0.6667, 0.3735], ["C", 0.8333, 0.0, 0.3735], ["C", 0.6667, 0.1667, 0.3735], ["C", 0.8333, 0.5, 0.3735], ["C", 0.0, 0.8333, 0.3735], ["C", 0.0, 0.3333, 0.3735], ["H", 0.1667, 0.6667, 0.3496], ["H", 0.3333, 0.0, 0.3496], ["H", 0.1667, 0.1667, 0.3496], ["H", 0.3333, 0.5, 0.3496], ["H", 0.5, 0.8333, 0.3496], ["H", 0.5, 0.3333, 0.3496], ["H", 0.6667, 0.6667, 0.3496], ["H", 0.8333, 0.0, 0.3496], ["H", 0.6667, 0.1667, 0.3496], ["H", 0.8333, 0.5, 0.3496], ["H", 0.0, 0.8333, 0.3496], ["H", 0.0, 0.3333, 0.3496], ["Si", 0.9971, 0.4995, 0.9979], ["Si", 0.1648, 0.8325, 0.0017], ["Si", 0.0084, 0.0013, 0.0009], ["Si", 0.1706, 0.3353, 0.9986], ["Si", 0.3303, 0.6689, 0.9978], ["Si", 0.3356, 0.1668, 0.999], ["Si", 0.4988, 0.4994, 0.9982], ["Si", 0.6589, 0.8262, 0.0001], ["Si", 0.5053, 0.0044, 0.0023], ["Si", 0.666, 0.3324, 0.9999], ["Si", 0.8327, 0.6678, 0.999], ["Si", 0.8394, 0.1669, 0.9971], ["C", 0.1646, 0.6655, 0.0134], ["C", 0.3338, 0.0002, 0.014], ["C", 0.1709, 0.1688, 0.0138], ["C", 0.3342, 0.5039, 0.013], ["C", 0.4975, 0.8328, 0.0141], ["C", 0.499, 0.3322, 0.0136], ["C", 0.6661, 0.6649, 0.0136], ["C", 0.8341, 0.9964, 0.012], ["C", 0.6731, 0.169, 0.014], ["C", 0.8322, 0.5008, 0.0132], ["C", 0.9995, 0.8323, 0.0146], ["C", 0.0015, 0.3339, 0.0127], ["Si", 0.1663, 0.6657, 0.0559], ["Si", 0.3333, 0.0003, 0.0565], ["Si", 0.1679, 0.1676, 0.0562], ["Si", 0.3333, 0.501, 0.0554], ["Si", 0.4992, 0.8325, 0.0564], ["Si", 0.4995, 0.3332, 0.0559], ["Si", 0.6665, 0.666, 0.0559], ["Si", 0.8334, 0.9996, 0.0555], ["Si", 0.6688, 0.1676, 0.0562], ["Si", 0.8331, 0.5001, 0.0557], ["Si", 0.9994, 0.8327, 0.0567], ["Si", 0.0001, 0.3336, 0.0553], ["C", 0.1667, 0.5, 0.0703], ["C", 0.3333, 0.8333, 0.0703], ["C", 0.1667, 1.0, 0.0703], ["C", 0.3333, 0.3333, 0.0703], ["C", 0.5, 0.6667, 0.0703], ["C", 0.5, 0.1667, 0.0703], ["C", 0.6667, 0.5, 0.0703], ["C", 0.8333, 0.8333, 0.0703], ["C", 0.6667, 1.0, 0.0703], ["C", 0.8333, 0.3333, 0.0703], ["C", 0.0, 0.6667, 0.0703], ["C", 0.0, 0.1667, 0.0703], ["Si", 0.1667, 0.5, 0.1126], ["Si", 0.3333, 0.8333, 0.1126], ["Si", 0.1667, 1.0, 0.1126], ["Si", 0.3333, 0.3333, 0.1126], ["Si", 0.5, 0.6667, 0.1126], ["Si", 0.5, 0.1667, 0.1126], ["Si", 0.6667, 0.5, 0.1126], ["Si", 0.8333, 0.8333, 0.1126], ["Si", 0.6667, 1.0, 0.1126], ["Si", 0.8333, 0.3333, 0.1126], ["Si", 0.0, 0.6667, 0.1126], ["Si", 0.0, 0.1667, 0.1126], ["C", 0.1667, 0.6667, 0.1267], ["C", 0.3333, 0.0, 0.1267], ["C", 0.1667, 0.1667, 0.1267], ["C", 0.3333, 0.5, 0.1267], ["C", 0.5, 0.8333, 0.1267], ["C", 0.5, 0.3333, 0.1267], ["C", 0.6667, 0.6667, 0.1267], ["C", 0.8333, 0.0, 0.1267], ["C", 0.6667, 0.1667, 0.1267], ["C", 0.8333, 0.5, 0.1267], ["C", 0.0, 0.8333, 0.1267], ["C", 0.0, 0.3333, 0.1267], ["Si", 0.1667, 0.6667, 0.1689], ["Si", 0.3333, 0.0, 0.1689], ["Si", 0.1667, 0.1667, 0.1689], ["Si", 0.3333, 0.5, 0.1689], ["Si", 0.5, 0.8333, 0.1689], ["Si", 0.5, 0.3333, 0.1689], ["Si", 0.6667, 0.6667, 0.1689], ["Si", 0.8333, 0.0, 0.1689], ["Si", 0.6667, 0.1667, 0.1689], ["Si", 0.8333, 0.5, 0.1689], ["Si", 0.0, 0.8333, 0.1689], ["Si", 0.0, 0.3333, 0.1689], ["C", 1.0, 0.5, 0.1829], ["C", 0.1667, 0.8333, 0.1829], ["C", 0.0, 0.0, 0.1829], ["C", 0.1667, 0.3333, 0.1829], ["C", 0.3333, 0.6667, 0.1829], ["C", 0.3333, 0.1667, 0.1829], ["C", 0.5, 0.5, 0.1829], ["C", 0.6667, 0.8333, 0.1829], ["C", 0.5, 1.0, 0.1829], ["C", 0.6667, 0.3333, 0.1829], ["C", 0.8333, 0.6667, 0.1829], ["C", 0.8333, 0.1667, 0.1829], ["Si", 1.0, 0.5, 0.2252], ["Si", 0.1667, 0.8333, 0.2252], ["Si", 0.0, 0.0, 0.2252], ["Si", 0.1667, 0.3333, 0.2252], ["Si", 0.3333, 0.6667, 0.2252], ["Si", 0.3333, 0.1667, 0.2252], ["Si", 0.5, 0.5, 0.2252], ["Si", 0.6667, 0.8333, 0.2252], ["Si", 0.5, 1.0, 0.2252], ["Si", 0.6667, 0.3333, 0.2252], ["Si", 0.8333, 0.6667, 0.2252], ["Si", 0.8333, 0.1667, 0.2252], ["C", 0.1667, 0.6667, 0.2393], ["C", 0.3333, 0.0, 0.2393], ["C", 0.1667, 0.1667, 0.2393], ["C", 0.3333, 0.5, 0.2393], ["C", 0.5, 0.8333, 0.2393], ["C", 0.5, 0.3333, 0.2393], ["C", 0.6667, 0.6667, 0.2393], ["C", 0.8333, 0.0, 0.2393], ["C", 0.6667, 0.1667, 0.2393], ["C", 0.8333, 0.5, 0.2393], ["C", 0.0, 0.8333, 0.2393], ["C", 0.0, 0.3333, 0.2393], ["H", 0.1667, 0.6667, 0.2633], ["H", 0.3333, 0.0, 0.2633], ["H", 0.1667, 0.1667, 0.2633], ["H", 0.3333, 0.5, 0.2633], ["H", 0.5, 0.8333, 0.2633], ["H", 0.5, 0.3333, 0.2633], ["H", 0.6667, 0.6667, 0.2633], ["H", 0.8333, 0.0, 0.2633], ["H", 0.6667, 0.1667, 0.2633], ["H", 0.8333, 0.5, 0.2633], ["H", 0.0, 0.8333, 0.2633], ["H", 0.0, 0.3333, 0.2633], ["N", 0.4038, 0.3159, 0.8205], ["Y", 0.6522, 0.0376, 0.6827], ["O", 0.2685, 0.021, 0.8476], ["O", 0.7189, 0.8636, 0.8953], ["Zr", 0.9992, 0.354, 0.6795], ["N", 0.0761, 0.6162, 0.8403], ["O", 0.6055, 0.1817, 0.8516], ["O", 0.4534, 0.8562, 0.7117], ["N", 0.1846, 0.5376, 0.6987], ["O", 0.639, 0.8126, 0.9632], ["N", 0.1591, 0.3425, 0.6532], ["N", 0.6985, 0.1269, 0.7627], ["O", 0.6438, 0.4632, 0.7098], ["O", 0.7017, 0.3595, 0.904], ["Y", 0.6966, 0.3373, 0.744], ["O", 0.7351, 0.0041, 0.8281], ["O", 0.8302, 0.1874, 0.6502], ["O", 0.6555, 0.3206, 0.9634], ["Zr", 0.6101, 0.4669, 0.813], ["N", 0.8622, 0.0599, 0.7039], ["N", 0.8957, 0.7685, 0.7113], ["Y", 0.2261, 0.7642, 0.803], ["O", 0.4895, 0.4801, 0.651], ["O", 0.0215, 0.0104, 0.6483], ["Y", 0.2951, 0.6472, 0.7412], ["O", 0.4521, 0.0191, 0.8032], ["Zr", 0.8391, 0.4161, 0.8707], ["O", 0.8666, 0.3853, 0.7094], ["O", 0.1475, 0.5462, 0.7805], ["O", 0.8499, 0.6858, 0.962], ["O", 0.8825, 0.696, 0.8966], ["Y", 0.8476, 0.5616, 0.683], ["O", 0.4453, 0.7749, 0.7823], ["Zr", 0.9907, 0.6649, 0.9345], ["Y", 0.0562, 0.8936, 0.7497], ["N", 0.1911, 0.8687, 0.9063], ["O", 0.248, 0.4876, 0.8395], ["Zr", 0.8747, 0.8978, 0.6775], ["O", 0.5093, 0.0168, 0.9653], ["Y", 0.3716, 0.3442, 0.7497], ["O", 0.0612, 0.1874, 0.8458], ["O", 0.8935, 0.8798, 0.8499], ["N", 0.8481, 0.1592, 0.9584], ["Y", 0.471, 0.6347, 0.9315], ["Zr", 0.8829, 0.0653, 0.8717], ["N", 0.8411, 0.9023, 0.7662], ["Zr", 0.3308, 0.4802, 0.6795], ["Y", 0.2979, 0.337, 0.8662], ["O", 0.1613, 0.8394, 0.9637], ["Y", 0.9737, 0.014, 0.8078], ["O", 0.2261, 0.828, 0.7527], ["O", 0.6005, 0.5133, 0.7697], ["N", 0.5004, 0.5007, 0.9606], ["O", 0.9879, 0.4995, 0.6505], ["Zr", 0.6901, 0.1718, 0.8094], ["O", 0.7528, 0.5295, 0.849], ["O", 0.5496, 0.1601, 0.7066], ["Y", 0.0562, 0.8161, 0.8604], ["O", 0.3371, 0.3049, 0.7025], ["Zr", 0.219, 0.6153, 0.8704], ["O", 0.0306, 0.0015, 0.9638], ["O", 0.1768, 0.3315, 0.9625], ["Zr", 0.7147, 0.6854, 0.874], ["Zr", 0.3208, 0.1134, 0.8028], ["O", 0.603, 0.6566, 0.831], ["N", 0.9933, 0.5097, 0.9596], ["O", 0.996, 0.2249, 0.7851], ["O", 0.534, 0.5271, 0.8931], ["O", 0.2514, 0.4793, 0.8994], ["Y", 0.049, 0.3684, 0.9318], ["O", 0.1027, 0.8926, 0.8025], ["O", 0.1806, 0.124, 0.7703], ["O", 0.6893, 0.8626, 0.6526], ["O", 0.8772, 0.3116, 0.8344], ["O", 0.8341, 0.6997, 0.6492], ["Zr", 0.3472, 0.8707, 0.94], ["O", 0.4805, 0.9736, 0.6495], ["Y", 0.6855, 0.1774, 0.9323], ["Zr", 0.1803, 0.0486, 0.9279], ["O", 0.8593, 0.2178, 0.894], ["O", 0.0209, 0.5321, 0.8983], ["O", 0.3599, 0.6577, 0.6484], ["O", 0.7132, 0.3626, 0.7951], ["O", 0.4393, 0.5678, 0.7278], ["Zr", 0.8619, 0.0916, 0.7496], ["O", 0.3356, 0.1562, 0.9612], ["O", 0.3565, 0.1667, 0.6487], ["O", 0.6716, 0.3564, 0.6509], ["N", 0.3985, 0.8054, 0.8497], ["Zr", 0.0705, 0.3999, 0.8132], ["O", 0.4533, 0.1999, 0.761], ["N", 0.3295, 0.694, 0.9586], ["O", 0.0164, 0.0635, 0.9052], ["Y", 0.4646, 0.9996, 0.7489], ["Zr", 0.5504, 0.8078, 0.8203], ["Y", 0.2891, 0.777, 0.6749], ["O", 0.5038, 0.9897, 0.9074], ["Y", 0.5178, 0.355, 0.9308], ["O", 0.3258, 0.2075, 0.9018], ["Zr", 0.4321, 0.006, 0.8663], ["Y", 0.8353, 0.9558, 0.9411], ["O", 0.1524, 0.823, 0.6492], ["Zr", 0.4958, 0.2845, 0.6802], ["Y", 0.6794, 0.686, 0.7378]]}, "structure_after_r2scan": {"lattice_angstrom": [[9.228, 5.328, 0.0], [-9.228, 5.328, 0.0], [0.0, 0.0, 44.714]], "sites_fractional": [["Si", 0.9968, 0.5005, 0.6128], ["Si", 0.1609, 0.832, 0.6133], ["Si", 0.0033, 0.003, 0.6122], ["Si", 0.1626, 0.3313, 0.6146], ["Si", 0.3368, 0.6618, 0.6118], ["Si", 0.3327, 0.164, 0.6123], ["Si", 0.4965, 0.495, 0.6138], ["Si", 0.6666, 0.8363, 0.6144], ["Si", 0.4913, 0.9937, 0.6129], ["Si", 0.6647, 0.3356, 0.6135], ["Si", 0.8308, 0.6724, 0.6125], ["Si", 0.8301, 0.1685, 0.6134], ["C", 0.1673, 0.6655, 0.5999], ["C", 0.3286, 0.9965, 0.5985], ["C", 0.1677, 0.1686, 0.5991], ["C", 0.3312, 0.4947, 0.5988], ["C", 0.5003, 0.8325, 0.5989], ["C", 0.4994, 0.3326, 0.5987], ["C", 0.6615, 0.6666, 0.5999], ["C", 0.8332, 0.0021, 0.5997], ["C", 0.6614, 0.1652, 0.6001], ["C", 0.8316, 0.5029, 0.5995], ["C", 0.9979, 0.8342, 0.5982], ["C", 0.9971, 0.3336, 0.5993], ["Si", 0.1668, 0.6663, 0.5569], ["Si", 0.3323, 0.9991, 0.5565], ["Si", 0.167, 0.1674, 0.5568], ["Si", 0.3328, 0.4984, 0.5567], ["Si", 0.5006, 0.8332, 0.5566], ["Si", 0.5, 0.3334, 0.5566], ["Si", 0.6652, 0.6666, 0.5571], ["Si", 0.8331, 0.0003, 0.557], ["Si", 0.6654, 0.1664, 0.5571], ["Si", 0.8328, 0.5005, 0.5568], ["Si", 0.9999, 0.8336, 0.5564], ["Si", 0.9997, 0.3333, 0.5569], ["C", 0.1667, 0.5, 0.5426], ["C", 0.3333, 0.8333, 0.5426], ["C", 0.1667, 1.0, 0.5426], ["C", 0.3333, 0.3333, 0.5426], ["C", 0.5, 0.6667, 0.5426], ["C", 0.5, 0.1667, 0.5426], ["C", 0.6667, 0.5, 0.5426], ["C", 0.8333, 0.8333, 0.5426], ["C", 0.6667, 1.0, 0.5426], ["C", 0.8333, 0.3333, 0.5426], ["C", 0.0, 0.6667, 0.5426], ["C", 0.0, 0.1667, 0.5426], ["Si", 0.1667, 0.5, 0.5003], ["Si", 0.3333, 0.8333, 0.5003], ["Si", 0.1667, 1.0, 0.5003], ["Si", 0.3333, 0.3333, 0.5003], ["Si", 0.5, 0.6667, 0.5003], ["Si", 0.5, 0.1667, 0.5003], ["Si", 0.6667, 0.5, 0.5003], ["Si", 0.8333, 0.8333, 0.5003], ["Si", 0.6667, 1.0, 0.5003], ["Si", 0.8333, 0.3333, 0.5003], ["Si", 0.0, 0.6667, 0.5003], ["Si", 0.0, 0.1667, 0.5003], ["C", 0.1667, 0.6667, 0.4862], ["C", 0.3333, 0.0, 0.4862], ["C", 0.1667, 0.1667, 0.4862], ["C", 0.3333, 0.5, 0.4862], ["C", 0.5, 0.8333, 0.4862], ["C", 0.5, 0.3333, 0.4862], ["C", 0.6667, 0.6667, 0.4862], ["C", 0.8333, 0.0, 0.4862], ["C", 0.6667, 0.1667, 0.4862], ["C", 0.8333, 0.5, 0.4862], ["C", 0.0, 0.8333, 0.4862], ["C", 0.0, 0.3333, 0.4862], ["Si", 0.1667, 0.6667, 0.4439], ["Si", 0.3333, 0.0, 0.4439], ["Si", 0.1667, 0.1667, 0.4439], ["Si", 0.3333, 0.5, 0.4439], ["Si", 0.5, 0.8333, 0.4439], ["Si", 0.5, 0.3333, 0.4439], ["Si", 0.6667, 0.6667, 0.4439], ["Si", 0.8333, 0.0, 0.4439], ["Si", 0.6667, 0.1667, 0.4439], ["Si", 0.8333, 0.5, 0.4439], ["Si", 0.0, 0.8333, 0.4439], ["Si", 0.0, 0.3333, 0.4439], ["C", 1.0, 0.5, 0.43], ["C", 0.1667, 0.8333, 0.43], ["C", 0.0, 0.0, 0.43], ["C", 0.1667, 0.3333, 0.43], ["C", 0.3333, 0.6667, 0.43], ["C", 0.3333, 0.1667, 0.43], ["C", 0.5, 0.5, 0.43], ["C", 0.6667, 0.8333, 0.43], ["C", 0.5, 1.0, 0.43], ["C", 0.6667, 0.3333, 0.43], ["C", 0.8333, 0.6667, 0.43], ["C", 0.8333, 0.1667, 0.43], ["Si", 1.0, 0.5, 0.3876], ["Si", 0.1667, 0.8333, 0.3876], ["Si", 0.0, 0.0, 0.3876], ["Si", 0.1667, 0.3333, 0.3876], ["Si", 0.3333, 0.6667, 0.3876], ["Si", 0.3333, 0.1667, 0.3876], ["Si", 0.5, 0.5, 0.3876], ["Si", 0.6667, 0.8333, 0.3876], ["Si", 0.5, 1.0, 0.3876], ["Si", 0.6667, 0.3333, 0.3876], ["Si", 0.8333, 0.6667, 0.3876], ["Si", 0.8333, 0.1667, 0.3876], ["C", 0.1667, 0.6667, 0.3735], ["C", 0.3333, 0.0, 0.3735], ["C", 0.1667, 0.1667, 0.3735], ["C", 0.3333, 0.5, 0.3735], ["C", 0.5, 0.8333, 0.3735], ["C", 0.5, 0.3333, 0.3735], ["C", 0.6667, 0.6667, 0.3735], ["C", 0.8333, 0.0, 0.3735], ["C", 0.6667, 0.1667, 0.3735], ["C", 0.8333, 0.5, 0.3735], ["C", 0.0, 0.8333, 0.3735], ["C", 0.0, 0.3333, 0.3735], ["H", 0.1667, 0.6667, 0.3496], ["H", 0.3333, 0.0, 0.3496], ["H", 0.1667, 0.1667, 0.3496], ["H", 0.3333, 0.5, 0.3496], ["H", 0.5, 0.8333, 0.3496], ["H", 0.5, 0.3333, 0.3496], ["H", 0.6667, 0.6667, 0.3496], ["H", 0.8333, 0.0, 0.3496], ["H", 0.6667, 0.1667, 0.3496], ["H", 0.8333, 0.5, 0.3496], ["H", 0.0, 0.8333, 0.3496], ["H", 0.0, 0.3333, 0.3496], ["Si", 0.9992, 0.4999, 0.9989], ["Si", 0.165, 0.8324, 0.0017], ["Si", 0.0068, 0.0009, 0.0007], ["Si", 0.1712, 0.334, 0.9992], ["Si", 0.333, 0.6674, 0.9981], ["Si", 0.3351, 0.1657, 0.9992], ["Si", 0.501, 0.5, 0.9983], ["Si", 0.6643, 0.8295, 0.0002], ["Si", 0.5052, 0.0035, 0.0027], ["Si", 0.6659, 0.3317, 0.9999], ["Si", 0.8339, 0.6664, 0.9992], ["Si", 0.8392, 0.1683, 0.9985], ["C", 0.1668, 0.6666, 0.0135], ["C", 0.3339, 0.9994, 0.0141], ["C", 0.1703, 0.1672, 0.0139], ["C", 0.3354, 0.5024, 0.0131], ["C", 0.5002, 0.8329, 0.014], ["C", 0.4995, 0.332, 0.0134], ["C", 0.668, 0.666, 0.0135], ["C", 0.8356, 0.9981, 0.0127], ["C", 0.672, 0.1688, 0.0144], ["C", 0.8325, 0.4996, 0.0133], ["C", 1.0, 0.8324, 0.0144], ["C", 0.0035, 0.3349, 0.0134], ["Si", 0.1668, 0.666, 0.056], ["Si", 0.3331, 0.0001, 0.0565], ["Si", 0.1676, 0.1671, 0.0562], ["Si", 0.3336, 0.5008, 0.0556], ["Si", 0.4997, 0.8324, 0.0563], ["Si", 0.4995, 0.3331, 0.0558], ["Si", 0.6668, 0.6661, 0.0559], ["Si", 0.8338, 0.9996, 0.0558], ["Si", 0.6684, 0.1676, 0.0564], ["Si", 0.8329, 0.4997, 0.0559], ["Si", 0.9994, 0.8328, 0.0566], ["Si", 0.0005, 0.3338, 0.0557], ["C", 0.1667, 0.5, 0.0703], ["C", 0.3333, 0.8333, 0.0703], ["C", 0.1667, 1.0, 0.0703], ["C", 0.3333, 0.3333, 0.0703], ["C", 0.5, 0.6667, 0.0703], ["C", 0.5, 0.1667, 0.0703], ["C", 0.6667, 0.5, 0.0703], ["C", 0.8333, 0.8333, 0.0703], ["C", 0.6667, 1.0, 0.0703], ["C", 0.8333, 0.3333, 0.0703], ["C", 0.0, 0.6667, 0.0703], ["C", 0.0, 0.1667, 0.0703], ["Si", 0.1667, 0.5, 0.1126], ["Si", 0.3333, 0.8333, 0.1126], ["Si", 0.1667, 1.0, 0.1126], ["Si", 0.3333, 0.3333, 0.1126], ["Si", 0.5, 0.6667, 0.1126], ["Si", 0.5, 0.1667, 0.1126], ["Si", 0.6667, 0.5, 0.1126], ["Si", 0.8333, 0.8333, 0.1126], ["Si", 0.6667, 1.0, 0.1126], ["Si", 0.8333, 0.3333, 0.1126], ["Si", 0.0, 0.6667, 0.1126], ["Si", 0.0, 0.1667, 0.1126], ["C", 0.1667, 0.6667, 0.1267], ["C", 0.3333, 0.0, 0.1267], ["C", 0.1667, 0.1667, 0.1267], ["C", 0.3333, 0.5, 0.1267], ["C", 0.5, 0.8333, 0.1267], ["C", 0.5, 0.3333, 0.1267], ["C", 0.6667, 0.6667, 0.1267], ["C", 0.8333, 0.0, 0.1267], ["C", 0.6667, 0.1667, 0.1267], ["C", 0.8333, 0.5, 0.1267], ["C", 0.0, 0.8333, 0.1267], ["C", 0.0, 0.3333, 0.1267], ["Si", 0.1667, 0.6667, 0.1689], ["Si", 0.3333, 0.0, 0.1689], ["Si", 0.1667, 0.1667, 0.1689], ["Si", 0.3333, 0.5, 0.1689], ["Si", 0.5, 0.8333, 0.1689], ["Si", 0.5, 0.3333, 0.1689], ["Si", 0.6667, 0.6667, 0.1689], ["Si", 0.8333, 0.0, 0.1689], ["Si", 0.6667, 0.1667, 0.1689], ["Si", 0.8333, 0.5, 0.1689], ["Si", 0.0, 0.8333, 0.1689], ["Si", 0.0, 0.3333, 0.1689], ["C", 1.0, 0.5, 0.1829], ["C", 0.1667, 0.8333, 0.1829], ["C", 0.0, 0.0, 0.1829], ["C", 0.1667, 0.3333, 0.1829], ["C", 0.3333, 0.6667, 0.1829], ["C", 0.3333, 0.1667, 0.1829], ["C", 0.5, 0.5, 0.1829], ["C", 0.6667, 0.8333, 0.1829], ["C", 0.5, 1.0, 0.1829], ["C", 0.6667, 0.3333, 0.1829], ["C", 0.8333, 0.6667, 0.1829], ["C", 0.8333, 0.1667, 0.1829], ["Si", 1.0, 0.5, 0.2252], ["Si", 0.1667, 0.8333, 0.2252], ["Si", 0.0, 0.0, 0.2252], ["Si", 0.1667, 0.3333, 0.2252], ["Si", 0.3333, 0.6667, 0.2252], ["Si", 0.3333, 0.1667, 0.2252], ["Si", 0.5, 0.5, 0.2252], ["Si", 0.6667, 0.8333, 0.2252], ["Si", 0.5, 1.0, 0.2252], ["Si", 0.6667, 0.3333, 0.2252], ["Si", 0.8333, 0.6667, 0.2252], ["Si", 0.8333, 0.1667, 0.2252], ["C", 0.1667, 0.6667, 0.2393], ["C", 0.3333, 0.0, 0.2393], ["C", 0.1667, 0.1667, 0.2393], ["C", 0.3333, 0.5, 0.2393], ["C", 0.5, 0.8333, 0.2393], ["C", 0.5, 0.3333, 0.2393], ["C", 0.6667, 0.6667, 0.2393], ["C", 0.8333, 0.0, 0.2393], ["C", 0.6667, 0.1667, 0.2393], ["C", 0.8333, 0.5, 0.2393], ["C", 0.0, 0.8333, 0.2393], ["C", 0.0, 0.3333, 0.2393], ["H", 0.1667, 0.6667, 0.2633], ["H", 0.3333, 0.0, 0.2633], ["H", 0.1667, 0.1667, 0.2633], ["H", 0.3333, 0.5, 0.2633], ["H", 0.5, 0.8333, 0.2633], ["H", 0.5, 0.3333, 0.2633], ["H", 0.6667, 0.6667, 0.2633], ["H", 0.8333, 0.0, 0.2633], ["H", 0.6667, 0.1667, 0.2633], ["H", 0.8333, 0.5, 0.2633], ["H", 0.0, 0.8333, 0.2633], ["H", 0.0, 0.3333, 0.2633], ["N", 0.3806, 0.301, 0.8189], ["Y", 0.6448, 0.0323, 0.6823], ["O", 0.2522, 0.0119, 0.8469], ["O", 0.7036, 0.8342, 0.896], ["Zr", 0.9926, 0.3508, 0.6784], ["N", 0.0551, 0.608, 0.8427], ["O", 0.5661, 0.1488, 0.8502], ["O", 0.4443, 0.8437, 0.7118], ["N", 0.174, 0.5282, 0.6986], ["O", 0.6543, 0.8217, 0.9631], ["N", 0.1542, 0.338, 0.6531], ["N", 0.6784, 0.1095, 0.7636], ["O", 0.6327, 0.4527, 0.7093], ["O", 0.7021, 0.3451, 0.9023], ["Y", 0.6798, 0.3224, 0.7437], ["O", 0.7167, 0.9881, 0.8296], ["O", 0.8254, 0.1804, 0.6503], ["O", 0.6547, 0.3187, 0.9633], ["Zr", 0.586, 0.4523, 0.8112], ["N", 0.8397, 0.0336, 0.7053], ["N", 0.8818, 0.7543, 0.7109], ["Y", 0.2052, 0.747, 0.8034], ["O", 0.4854, 0.477, 0.6511], ["O", 0.0127, 0.0062, 0.6488], ["Y", 0.2741, 0.6315, 0.7418], ["O", 0.4274, 0.9988, 0.8005], ["Zr", 0.8432, 0.4429, 0.8696], ["O", 0.8519, 0.3675, 0.7088], ["O", 0.1223, 0.5271, 0.7816], ["O", 0.8517, 0.678, 0.962], ["O", 0.87, 0.6559, 0.8929], ["Y", 0.8359, 0.5497, 0.6826], ["O", 0.4211, 0.7528, 0.7835], ["Zr", 0.9874, 0.6538, 0.935], ["Y", 0.0395, 0.8772, 0.7487], ["N", 0.1968, 0.8583, 0.9053], ["O", 0.2227, 0.4668, 0.8392], ["Zr", 0.8628, 0.8849, 0.6766], ["O", 0.5069, 0.0138, 0.9657], ["Y", 0.3526, 0.3285, 0.749], ["O", 0.0413, 0.1684, 0.8455], ["O", 0.8709, 0.855, 0.848], ["N", 0.8482, 0.1669, 0.9604], ["Y", 0.4913, 0.6464, 0.9318], ["Zr", 0.8619, 0.0337, 0.87], ["N", 0.8204, 0.8827, 0.7666], ["Zr", 0.324, 0.4741, 0.679], ["Y", 0.2755, 0.3131, 0.8659], ["O", 0.161, 0.8377, 0.9633], ["Y", 0.9569, 0.9952, 0.8067], ["O", 0.2068, 0.8096, 0.7517], ["O", 0.5867, 0.4978, 0.7679], ["N", 0.5056, 0.5026, 0.9605], ["O", 0.9821, 0.4969, 0.6503], ["Zr", 0.666, 0.1567, 0.8111], ["O", 0.7286, 0.5145, 0.8461], ["O", 0.5354, 0.1492, 0.7064], ["Y", 0.0481, 0.8196, 0.8622], ["O", 0.3265, 0.2952, 0.7018], ["Zr", 0.2043, 0.5973, 0.8707], ["O", 0.0239, 1.0, 0.9632], ["O", 0.1774, 0.3287, 0.9631], ["Zr", 0.6978, 0.6634, 0.8726], ["Zr", 0.3033, 0.0971, 0.8017], ["O", 0.5754, 0.6376, 0.8316], ["N", 0.999, 0.5106, 0.9605], ["O", 0.9744, 0.2055, 0.7855], ["O", 0.5263, 0.5131, 0.8944], ["O", 0.2392, 0.459, 0.898], ["Y", 0.0482, 0.3637, 0.9332], ["O", 0.0867, 0.8772, 0.8016], ["O", 0.1616, 0.1065, 0.769], ["O", 0.6809, 0.8548, 0.6521], ["O", 0.8563, 0.3006, 0.8375], ["O", 0.8281, 0.6915, 0.649], ["Zr", 0.3475, 0.862, 0.941], ["O", 0.4741, 0.969, 0.6494], ["Y", 0.6813, 0.1706, 0.9327], ["Zr", 0.1764, 0.0332, 0.9284], ["O", 0.8546, 0.1575, 0.9015], ["O", 0.0178, 0.5158, 0.8998], ["O", 0.3543, 0.6532, 0.6485], ["O", 0.692, 0.3443, 0.7953], ["O", 0.4208, 0.5532, 0.7282], ["Zr", 0.8385, 0.0719, 0.7503], ["O", 0.3332, 0.1535, 0.9615], ["O", 0.3472, 0.1613, 0.6484], ["O", 0.6647, 0.3493, 0.6508], ["N", 0.3777, 0.7908, 0.8501], ["Zr", 0.0445, 0.3775, 0.8138], ["O", 0.4363, 0.1871, 0.76], ["N", 0.3353, 0.6874, 0.9588], ["O", 0.0098, 0.0079, 0.9011], ["Y", 0.4473, 0.9854, 0.7482], ["Zr", 0.5288, 0.7922, 0.821], ["Y", 0.2827, 0.7707, 0.6747], ["O", 0.5021, 0.9729, 0.9081], ["Y", 0.5123, 0.3491, 0.9311], ["O", 0.3207, 0.1921, 0.9019], ["Zr", 0.404, 0.9836, 0.8698], ["Y", 0.8395, 0.9746, 0.9385], ["O", 0.1501, 0.8224, 0.6495], ["Zr", 0.4859, 0.2767, 0.6796], ["Y", 0.6625, 0.6731, 0.7365]]}, "definitions": "The barrier for holes is the channel's valence edge less the insulator's, and that for electrons is the insulator's conduction edge less the channel's. By our own rule, the glass's valence edge passes over one filled level for every 20 anions, which in oxides usually puts it 0.2 to 0.7 eV under the highest, and with nitrogen can put it further. Its conduction edge passes over up to as many empty levels that are spread over fewer than ten atoms.", "run_times": ["r²SCAN and HSE06 on the channel's crystal (8 atoms): 8 s on 16 vCPUs (Intel Xeon).", "melt, quench and vibrations of the glass with PET-MAD, 6 runs (99 atoms): 1,512 to 1,624 s each on 4 vCPUs (AMD EPYC).", "r²SCAN relaxation of the glass in the DFT code, 6 runs (99 atoms): 198 to 818 s each on 16 vCPUs (AMD EPYC, Intel Xeon).", "levels of the glass in the DFT code, once with HSE06 and twice with dielectric-dependent PBE0, 6 runs (99 atoms): 198 to 499 s each on 16 vCPUs (AMD EPYC, Intel Xeon).", "melt and quench of the insulator on the channel with PET-MAD, 10 runs (272 atoms): 671 to 1,394 s each on 16 vCPUs (AMD EPYC, Intel Xeon).", "r²SCAN relaxation of the stack in the DFT code, 10 runs (368 atoms): 184 to 492 s each on 16 vCPUs (AMD EPYC, Intel Xeon)."]}